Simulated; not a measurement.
{"formula": "Cs2P2S6", "space_group": "Immm", "property": "lattice thermal conductivity", "of": {"temperature_K": 600}, "method": {"name": "the phonons' Boltzmann equation with three-phonon, four-phonon and isotope scattering, and wave-like tunnelling between branches, on forces from r²SCAN+rVV10", "program": "The DFT code, phono3py 4.13 and FourPhonon 1.3, with our own scripts for the force constants", "known_error": "In our tests near 300 K, some in PBEsol, crystals that were too anharmonic for this method or had imaginary modes came out at 0.3 to 4 times the measured value."}, "notes": ["The crystal is taken as perfectly ordered, and any mixing of its elements on one kind of site, as in a solid solution, would usually lower the conductivity, and greatly if their masses differ widely.", "An element's sites are numbered in the order in which the structure lists them.", "Wavevectors q are in the reciprocal axes of the conventional cell.", "The remaining notes are on the crystal's structure and ground state.", "The gap in r²SCAN+rVV10 is typically 20 to 30% too narrow, by our tests."], "caution": "Some of these results are doubtful; see the notes after them.", "values": {"conductivity_W_per_m_K": null}, "structure": {"cell": {"a": 7.136, "b": 8.711, "c": 9.458}, "sites": [["Cs", "4g", 0, 0.2655, 0], ["P", "4i", 0, 0, 0.3429], ["S", "4h", 0, 0.1791, 0.5], ["S", "8m", 0.2377, 0, 0.2361]], "relaxed_in": "r²SCAN+rVV10", "starting_structure": "a calculated one from the Materials Project"}, "ground_state": {"method": "r²SCAN+rVV10", "program": "dft", "energy_above_hull_meV_per_atom": 0, "magnetic_order": "none"}, "notes_on_the_results": {"notes": ["The conductivity isn't settled, since at 600 K the calculated widths of its phonons are on average 10.5% of their frequencies, and we trust this perturbation theory only up to 8%. Without four-phonon scattering, whose calculated rates are unsure once they are so high, the mean width would be 5.7%. The fitted force constants give no imaginary phonon.", "The solution itself came to 0.45 W/(m K), as a mean over directions. That and the figures below may be far off, and count as no values. In our tests, crystals that were too anharmonic mostly came out at 0.4 to 0.9 times their measured conductivities, but CuI at 4 times. The force constants were fitted to the forces in 128 randomly displaced supercells, with Born charges found by perturbation theory with r²SCAN.", "By direction, the solution came to 0.58 W/(m K) along a, 0.30 along b and 0.48 along c.", "The heat capacity is 1.35 MJ/(m³ K). In displacements as large as classical thermal motion's, the cubic forces are 26% of the harmonic ones. The strongest bonds set that figure, which says little of a loosely held atom. Over all the modes, most of which carry little heat, the phonons' widths are on average 10.5% of their frequencies, and would be 5.7% without four-phonon scattering. Four-phonon collisions make 26% of the scattering of those that carry the heat.", "Half of the heat is carried by phonons below 30 cm⁻¹, and nine tenths below 81, in a spectrum that reaches 687 and whose widest gap runs from 407 to 507. Half is carried by free paths of over 3.9 nm, in modes that hold 1.7% of the heat capacity. Half is carried by phonons that are faster than 1.7 km/s, and half by those that live longer than 2.0 ps. These medians follow whichever modes still carry the heat, so more scattering can raise them.", "By frequency, in steps of 100 cm⁻¹ from zero, the shares of the heat are 91, 1, 1, 1, 0 and 4%, with 1% above 600. By branch, counted from the lowest at each wavevector, the first 6 carry 23, 27, 22, 10, 4 and 4%, and the other 24 together 11%.", "These are the 8 modes with the largest shares of the heat on this mesh of 882 wavevectors, each with its number of equivalent wavevectors, its frequency, speed and lifetime, and their joint share: branch 3 at q = (0, 0, 1/7), ×2, 14 cm⁻¹, 2.7 km/s, 23 ps, 3.1%; branch 3 at q = (0, 1/7, 0), ×2, 13 cm⁻¹, 2.3 km/s, 22 ps, 2.4%; branch 1 at q = (0, 1/7, 1/7), ×4, 9 cm⁻¹, 1.2 km/s, 47 ps, 2.1%; branch 3 at q = (1/9, 0, 0), ×2, 18 cm⁻¹, 3.4 km/s, 8.6 ps, 1.9%; branch 3 at q = (1/9, 0, 1/7), ×4, 21 cm⁻¹, 3.0 km/s, 5.8 ps, 1.7%; branch 3 at q = (1/9, 1/7, 0), ×4, 20 cm⁻¹, 3.1 km/s, 4.9 ps, 1.6%; branch 2 at q = (1/9, 0, 1/7), ×4, 14 cm⁻¹, 2.0 km/s, 12 ps, 1.5%; branch 2 at q = (1/9, 1/7, 0), ×4, 13 cm⁻¹, 1.8 km/s, 14 ps, 1.5%. The modes nearest Γ also stand for the longer waves that the mesh misses, so their shares, and those of the lowest frequencies, depend on the mesh. The four-phonon rates are sampled at random, so the lifetime and share of a mode that is scattered mostly that way can be far off.", "It would be 65% higher without four-phonon scattering, the same with one isotope of each element, and the same by relaxation times. The rise without four-phonon scattering is more than those collisions' share suggests, partly since it rests on modes with little other scattering, which are sampled coarsely. Tunnelling between modes gives 33% of it, or 0.15 W/(m K), which is left out of the shares of the heat above. Our own correction for the longest sound waves, which phono3py's mesh samples poorly, gives 7% of the conductivity. In grains of 100 nm, whose walls scatter every phonon, it is 0.42 W/(m K), or 93% as much. Of the heat in those grains, tunnelling aside, half is carried below 32 cm⁻¹ and nine tenths below 89, and the lowest three branches carry 69%. With the bulk crystal's tunnelling, the conductivity within such a grain is 0.56 W/(m K) along a, 0.28 along b and 0.44 along c. Tunnelling isn't calculated again for the mean values without four-phonon scattering, with one isotope of each element and in grains, but is held at 0.15 W/(m K).", "By the fitted force constants, the lowest optical mode at Γ is 33 cm⁻¹, with 67% of its kinetic energy on Cs and 28% on S (23% on S2); and the lowest mode of the waves that double the cell, at q = (0, 1/2, 1/2), is 22 cm⁻¹, with 53% of its kinetic energy on Cs, 35% on S (23% on S2 and 12% on S1) and 12% on P. Under 40 cm⁻¹ the fit can be off by tens of cm⁻¹, and can hide a weak instability.", "At 600 K its phonons are strongly damped. Heat then also shifts their frequencies, which is left out, and can change the value by a third or more.", "A separate calculation of its harmonic spectrum, by frozen waves, found no imaginary mode at its own wavevectors."]}, "run_times": {"this_property": ["Drawing of randomly displaced supercells: 2 s on 4 vCPUs (AMD EPYC).", "r²SCAN+rVV10 single point, 132 runs: from 6 s (30 atoms, 2×2×2 k-mesh) to 26 s (50 atoms, 16 k-points) on 16 vCPUs (AMD EPYC), summing to 24 min.", "r²SCAN DFPT permittivity and Born charges with their ground state (10 atoms, 45 k-points, further k-points of its own for the field's response): 18 s on 16 vCPUs (AMD EPYC).", "phono3py and FourPhonon, phonon Boltzmann transport with three-phonon scattering and randomly sampled four-phonon processes, after a fit of force constants to given forces (10 atoms, 882 three-phonon q-points): 2.3 min on 16 vCPUs (AMD EPYC).", "Together these used 7.1 vCPU-hours."]}}